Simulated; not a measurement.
{"property": "core-level binding energies and their shifts (XPS)", "surface": "amorphous SiO₂ with 4.1 Si–CH₃ per nm²", "species": "HfCp(NMe2)3 ((cyclopentadienyl)tris(dimethylamido)hafnium), adsorbed whole. No atom of it is within bonding distance of the surface, and it has no ordinary hydrogen bond.", "structure_from": "r²SCAN+rVV10 in our DFT code relaxed it, after a search with a learned potential. It's the lowest structure found in which the adsorbate stays whole, and its reactions, which may lead lower, weren't searched for. In that functional it lies at -0.76 eV from the clean slab and the free adsorbate.", "series": ["Core levels after adsorption of compounds of Hf on amorphous SiO₂ with 4.1 Si–CH₃ per nm², changing the ligands", "Core levels after adsorption of HfCp(NMe2)3 on the metals, nitrides and oxides that meet in selective deposition, changing the surface", "Core levels after adsorption of HfCp(NMe2)3 on amorphous SiO₂, changing how the surface is ended"], "slab": "The slab was cut from a glass that the learned potential PET-MAD-S 1.6 quenched from the melt, and that r²SCAN+rVV10 relaxed to zero stress. Its lower part is held, and the cut bonds there are capped with H or OH. That potential chose which silanols to condense, and annealed the top, and r²SCAN+rVV10 then chose among several forms. CH₃ took the place of every silanol's OH, and one Si bears two. Here its cell has 54 O, 29 Si, 47 H, 17 C, Hf and 3 N in all, on 1.45 nm², which makes 0.69 of the added species per nm². This is one patch of 1.5 nm² of one glass, whose sites differ from each other and from other patches'. It has strained small rings, and hollows about 5 Å deep. Its CH₃ are crowded, so taking one off can also release strain.", "definition": "A binding energy is the energy that takes one electron out of that atom's core shell, with the other electrons relaxed and the nuclei held, as in the main line of an X-ray photoelectron spectrum (XPS). It counts from the clean face's vacuum level, with the substrate's own lines held where they are on the clean face, as spectra are aligned in practice. A measured spectrum counts from the sample's Fermi level, and so lies several eV lower, so it's the distances between the lines here, the substrate's included, that compare with one. A shift is this line less the other, so that a positive one is a higher binding energy. Its initial-state part is the change in the depth of the shell's Kohn–Sham level without a hole, and its final-state part is the rest, which is negative where the hole is better screened. Satellites, multiplets and vibrations are left out.", "method": "Plane-wave PAW DFT in VASP 6.6.1, in r²SCAN, HSE06 and PBEsol, all on that one structure, with a cutoff of 450 eV, real-space projectors, Gaussian smearing of 0.05 eV, the Γ point, and the Coulomb kernel cut off across the vacuum. The PAW files are O, Si_GW, H, C, Hf_sv_GW and N_GW. Each energy is the difference of two self-consistent total energies, with and without the hole (ΔSCF). The hole is spherical and has no spin, and the rest of the core is frozen. The runs have no spin. The electron leaves the slab. Our own classical correction turns the thin slab, with a hole in every cell, into a thick solid with one hole. It treats the hole as a charge in a layered dielectric (after Komsa and Pasquarello, Phys. Rev. Lett. 110, 095505, 2013), whose permittivity is the slab's own answer to a field in r²SCAN. With a hole the bands' fillings are held, with few or no empty bands, so VASP's warnings of too few bands and of their order are expected. The energy is minimised until a step gains under 3 meV, or for at most 16 steps (twice, if those still gain over 30), in PBEsol from the ground state's orbitals, and then in each other functional from the last one's. That aims at the state which grows out of the ground state, though where the hole pulls an empty level down, electrons can drift into it. Charges are Bader's, from critic2, and count the hole's own. They're only a rough guide to a shift, since a hole makes its atom's basin swell, and the border between two atoms of one element moves easily. So a species' gain of Bader electrons overstates what the hole draws from the slab, most of all where its atom is bonded to the surface. A bond here is a distance within about 0.4 Å of the sum of two covalent radii.", "scale": "The calculation gives only differences, so each functional is made to match one measured line of each element, which no shift depends on: Hf 4f7/2 at 14.2 eV from the Fermi level in hafnium (as given by the X-Ray Data Booklet), with HSE06 made to match r²SCAN on HfCl4 gas instead; N 1s at 405.52 eV in NH3 gas (as given by Jana and Herbert, 2023); C 1s at 290.84 eV in CH4 gas (as given by Wang and Chong, 2025); O 1s at 539.9 eV in H2O gas (as given by Ozaki et al., 2016); Si 2p3/2 at 107.1 eV in SiH4 gas (our estimate from the 107.3 eV that Ozaki et al., 2016 give for Si 2p, which we take for the doublet's centre). ", "known_errors": "Our lab check was on OH, water and small molecules on oxides, half of them on TiO₂. r²SCAN missed 14 measured shifts between two lines of one element in one sample by 0.30 eV on average, or 11% of their mean size (HSE06 by 0.31 eV and PBEsol by 0.29 eV), and by 1.1 at most, and had the right sign in 14 of the 14 of 0.2 eV or more. It missed 4 distances between lines of unlike elements by 0.34 eV on average, or 0.16% (HSE06 by 0.26 eV and PBEsol by 0.53 eV), and by 0.5 at most. That met our own marks. It had no case like this one, with such a species on this sort of substrate, so these values' errors may be larger. A transition metal's own line in a compound is less sure: r²SCAN missed 6 measured shifts of Ti, Cr, Fe and Co between gases by 0.45 eV on average, or 18% (HSE06 by 0.30 eV). The scale of Hf is set in a metallic crystal, and carries over to other materials less well. On such scales r²SCAN's binding energies of gases were off from measurements by -0.1 to +0.1 eV for Sn, -1.2 to -0.3 eV for Ti, -1.1 to -0.3 eV for Cr, +0.3 to +0.4 eV for Fe and +0.2 to +0.9 eV for Co (at most 0.3%), and no other element was tested. A distance between such a line and another element's has that error too, and shifts between like compounds should be surer. On the molecules by which we chose the PAW files, r²SCAN's shifts differed on average from those of all-electron PySCF, whose whole core relaxes, by 0.04 eV for Hf (2%; 3 molecules; 0.25 eV in the final-state part alone), 0.04 eV for N (1%; 8 molecules; 0.02 eV in the final-state part alone), 0.05 eV for C (1%; 10 molecules; 0.03 eV in the final-state part alone), 0.03 eV for O (2%; 8 molecules; 0.05 eV in the final-state part alone) and 0.18 eV for Si (7%; 6 molecules; 0.11 eV in the final-state part alone). In tests on a few insulators and semiconductors, a line moved by 0.03 eV on average and 0.16 at most with the holes twice as far apart, at the same coverage (21 holes, in PBEsol); by 0.03 eV on average and 0.10 at most with a thicker slab (9 holes, in PBEsol); by 0.01 eV on average and 0.08 at most with a finer k-mesh (15 holes, in PBEsol); by 0.03 eV on average and 0.13 at most with a cutoff of 600 eV and exact projectors (9 holes, in r²SCAN). Between our thin slabs of one compound, the distance of the substrate's own lines from each other varies by up to about 0.4 eV (0.7 in SrTiO₃). No shift of a surface species from a free molecule was checked against measurements, and such a one also has the error of the face's vacuum level. The lines are for this coverage, and include the field of the species in the other cells. In three PBEsol tests outside metals, a quarter of the coverage moved a line by 0.14 to 0.37 eV, or 14 to 27% of the species' change to the vacuum level. A line also depends on its structure: bonds 0.02 Å shorter moved one molecule's Hf 4f by 0.22 eV.", "substrate": {"about": "Its own lines are of a hole on one atom near the clean slab's middle, which is only 5 Å under its outermost atoms, moved by their initial-state shifts to the mean of that element's atoms there.", "binding_energy_eV": {"Si 2p3/2": {"r²SCAN": 108.09, "HSE06": 108.1, "PBEsol": 107.83}, "O 1s": {"r²SCAN": 537.34, "HSE06": 537.28, "PBEsol": 537.31}}, "standard_deviation_of_those_atoms'_levels_in_r²SCAN_eV": {"Si": 0.22, "O": 0.18}, "electronic_permittivity_in_the_slab's_middle_in_r²SCAN": 2.3, "change_of_the_vacuum_level_from_the_clean_face's_in_r²SCAN_eV": 0.1}, "lines": [{"line": "Hf 4f7/2", "atom": "Hf1", "which_is": "Hf in HfCp(NMe2)3 (which has no bond to the surface), bonded to 3 N and 5 C", "atoms_like_it_with_itself": 1, "bond_lengths_ang": {"N": [2.04, 2.04, 2.05], "C": [2.53, 2.54, 2.56, 2.57, 2.58]}, "height_over_the_clean_face's_outermost_heavy_atom_ang": 2.2, "binding_energy_eV": {"r²SCAN": 19.81, "HSE06": 19.77, "PBEsol": 19.5}, "shifts": [{"from": "free HfCp(NMe2)3's Hf bonded to 3 N and 5 C", "eV": {"r²SCAN": -0.63, "HSE06": -0.62, "PBEsol": -0.67}, "initial-state_part_in_r²SCAN_eV": -0.06, "final-state_part_in_r²SCAN_eV": -0.57}], "in_r²SCAN": {"bader_charge_without_and_with_the_hole_e": [2.28, 2.23], "species'_gain_of_bader_electrons_with_the_hole": 0.05, "correction_for_the_hole's_images_already_included_eV": 2.6}}, {"line": "N 1s", "atom": "N2", "which_is": "N in HfCp(NMe2)3 (which has no bond to the surface), bonded to 2 C and Hf", "atoms_like_it_with_itself": 3, "bond_lengths_ang": {"C": [1.45, 1.45], "Hf": [2.04]}, "height_over_the_clean_face's_outermost_heavy_atom_ang": 0.4, "binding_energy_eV": {"r²SCAN": 402.11, "HSE06": 402.14, "PBEsol": 402.26}, "shifts": [{"from": "free HfCp(NMe2)3's N bonded to 2 C and Hf (the mean of 3 such atoms, at 402.88 eV in r²SCAN, which lie from 402.71 to 402.98)", "eV": {"r²SCAN": -0.77, "HSE06": -0.74, "PBEsol": -0.82}, "initial-state_part_in_r²SCAN_eV": -0.08, "final-state_part_in_r²SCAN_eV": -0.69}], "in_r²SCAN": {"bader_charge_without_and_with_the_hole_e": [-1.29, -1.2], "species'_gain_of_bader_electrons_with_the_hole": 0.05, "range_of_the_like_atoms'_initial-state_shifts_from_this_one_eV": [-0.01, 0.07], "correction_for_the_hole's_images_already_included_eV": 2.52}}, {"line": "C 1s", "atom": "C3", "which_is": "C in HfCp(NMe2)3 (which has no bond to the surface), bonded to 3 H and N", "atoms_like_it_with_itself": 6, "bond_lengths_ang": {"H": [1.1, 1.1, 1.1], "N": [1.45]}, "height_over_the_clean_face's_outermost_heavy_atom_ang": 0.5, "binding_energy_eV": {"r²SCAN": 289.89, "HSE06": 289.91, "PBEsol": 289.83}, "shifts": [{"from": "free HfCp(NMe2)3's C bonded to 3 H and N", "eV": {"r²SCAN": -0.86, "HSE06": -0.85, "PBEsol": -0.9}, "initial-state_part_in_r²SCAN_eV": -0.12, "final-state_part_in_r²SCAN_eV": -0.74}], "in_r²SCAN": {"bader_charge_without_and_with_the_hole_e": [0.37, -0.76], "species'_gain_of_bader_electrons_with_the_hole": 0.05, "range_of_the_like_atoms'_initial-state_shifts_from_this_one_eV": [-0.11, 0.07], "correction_for_the_hole's_images_already_included_eV": 2.5}}, {"line": "C 1s", "atom": "C4", "which_is": "C in HfCp(NMe2)3 (which has no bond to the surface), bonded to H, 2 C and Hf", "atoms_like_it_with_itself": 5, "bond_lengths_ang": {"H": [1.08], "C": [1.41, 1.42], "Hf": [2.53]}, "height_over_the_clean_face's_outermost_heavy_atom_ang": 2.7, "binding_energy_eV": {"r²SCAN": 289.17, "HSE06": 289.28, "PBEsol": 289.18}, "shifts": [{"from": "free HfCp(NMe2)3's C bonded to H, 2 C and Hf", "eV": {"r²SCAN": -0.77, "HSE06": -0.75, "PBEsol": -0.8}, "initial-state_part_in_r²SCAN_eV": -0.16, "final-state_part_in_r²SCAN_eV": -0.61}], "in_r²SCAN": {"bader_charge_without_and_with_the_hole_e": [-0.16, -1.28], "species'_gain_of_bader_electrons_with_the_hole": 0.04, "range_of_the_like_atoms'_initial-state_shifts_from_this_one_eV": [-0.04, 0.03], "correction_for_the_hole's_images_already_included_eV": 2.66}}], "agreement_of_the_functionals": {"shifts_whose_sign_they_agree_on": 4, "shifts_whose_sign_they_disagree_on": 0, "their_mean_span": "0.06 eV, or 8% of the shifts' mean size"}, "clean_face's_top_atoms'_binding_energies_in_r²SCAN_eV": ["C bonded to 3 H and Si, 0.7 Å deep: 289.31"], "structure": {"about": "In Å, with z along the outward normal. The atoms with lines are numbered, and the rest of the species and the slab's nearest atoms follow.", "cell_ang": [[12.048, 0.0, 0.0], [-0.184, 12.041, 0.0], [0.0, 0.0, 26.0]], "atoms": ["Hf1 0.00 0.00 0.00", "N2 0.10 -1.01 -1.77", "C3 0.16 -2.46 -1.74", "C4 2.47 0.06 0.53", "C 1.90 1.02 1.38", "C 1.08 0.35 2.32", "C 1.15 -1.04 2.04", "C 2.01 -1.22 0.94", "H 2.05 2.09 1.32", "H 0.51 0.82 3.11", "H 0.63 -1.82 2.58", "H 2.27 -2.16 0.48", "H 3.14 0.25 -0.30", "C -1.50 2.77 -0.08", "N -0.44 1.91 -0.56", "C 0.58 2.66 -1.27", "H -1.12 3.52 0.63", "H -1.98 3.31 -0.90", "H -2.26 2.18 0.43", "H 1.41 2.01 -1.56", "H 0.18 3.10 -2.19", "H 0.99 3.48 -0.66", "C -2.68 -1.48 0.01", "N -1.76 -0.68 0.79", "C -2.23 -0.59 2.16", "H -2.36 -1.54 -1.03", "H -2.76 -2.51 0.40", "H -3.70 -1.06 0.03", "H -2.31 -1.58 2.63", "H -1.57 0.02 2.77", "H -3.23 -0.14 2.20", "C 0.05 -0.52 -3.13", "H 1.05 -2.86 -2.23", "H 0.13 -2.84 -0.71", "H -0.71 -2.90 -2.26", "H -0.01 0.57 -3.16", "H -0.84 -0.91 -3.66", "H 0.92 -0.83 -3.72", "H 3.91 13.71 -1.89", "H 2.63 10.76 -2.14", "H -4.18 -2.60 -2.17", "H -2.96 -3.67 -2.86", "H -2.34 1.25 -2.19", "H 4.34 11.22 -2.06", "H 2.86 13.02 -3.15", "O 2.73 8.32 -3.74", "H 3.81 9.68 -1.40", "H -3.37 -0.02 -2.85", "H -3.95 1.00 -1.53", "H 3.22 14.75 -3.13", "O -3.23 3.64 -3.27", "O -1.63 0.21 -5.99", "C 3.66 10.39 -2.21", "C 3.64 13.76 -2.95", "O -1.02 5.19 -3.80", "O -1.33 2.81 -4.86", "C -3.37 0.99 -2.46", "C -4.02 -3.57 -2.64", "O -1.32 -2.43 -6.45", "O 3.57 10.38 -5.13", "O 1.28 6.27 -3.71", "Si -2.12 4.16 -4.34"]}, "run_times": ["the ground state of a slab in VASP, in PBEsol and then r²SCAN and then HSE06, with its answer to a field (151 atoms): 1,533 s on 16 vCPUs (AMD EPYC).", "a core hole of a slab in VASP, in PBEsol and then r²SCAN and then HSE06, 4 runs (151 atoms): 784 to 1,452 s each on 16 vCPUs (AMD EPYC, Intel Xeon)."]}